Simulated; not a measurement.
{"material": "CuZn(110) on LaAlO₃(10−14) (rhombohedral perovskite structure)", "family": "metal films on oxides and halides", "design": {"metal": "CuZn(110)", "substrate": "LaAlO3(10-14)"}, "interface": "CuZn(110) on LaAlO₃(10−14) (rhombohedral perovskite structure)", "metal_structure": "caesium chloride", "model": "A clean film on a clean face, at 0 K. It is strained to a common cell with at least six of its atoms to a layer, and never to a smaller one or a multiple of that, even where the two lattices match, so it usually meets the face at many different sites. The work of adhesion is the work to part them, or twice the metal's surface energy if that is less. The contact angle follows from it by the Young–Dupré equation.", "method": "r²SCAN+rVV10 with PAW at 450 eV, in the DFT code. The learned potential PET-MAD searched for the face's reconstruction and the film's placing, and DFT relaxed the lowest that it found, with the ceramic's lower half held and the film's outer layers rigid. There is no dipole correction. Each material's crystal and surface energy, and an insulator's band edges, were calculated once beforehand, and aren't among this design's timed runs.", "check_against_measurements": {"summary": "The work of adhesion was compared with published wetting, mostly read at second hand (Harding 1970, Ogino 1973, Li 1992, Gladkikh 2015, and others). Nearly all is of liquid drops, whose works were divided by 0.78, the median ratio of the liquids' measured tensions to the calculated surface energies. On 46 pairs, changes were 0.73 J/m² off, against 0.84 for predicting none, but changes of substrate alone were no better than predicting none, and Fe, Co and Ni on silica came out about 1 J/m² too low. So the least change is supported only for a change of metal. A single contact angle, fitted to all pairs, does better, at 0.60. Pairs that reacted in the laboratory were left out, though some are allowed here, such as Ti on MgO. The angle was not scored, and the height and the barrier are unchecked. Three pairs that were found later, on Y₂O₃ and BaTiO₃, were missed by 0.4 to 0.6 J/m², and leave those figures nearly as they are. Only 16 of the listed crystals were compared, so the rest are unchecked, as are films of Sb, Bi and compounds.", "properties": {"work of adhesion": {"bar": "missed, with an error in a change of 0.73 J/m² where at most 0.45 was allowed, and 73% of signs right where 80% were needed", "least_change_taken_as_resolved": "0.8 J/m²"}}, "failed": {"a work of adhesion's change between two substrates": "an error in a change of 0.68 J/m², against a bar of 0.45 and 0.60 for predicting no change"}}, "known_limit": "The work to part is the strained film's, while the metal's surface energy is the unstrained one. The contact angle, the cap on the work of adhesion and any interface energy therefore mix the two, and may be biased where the strain changes the film's area by over 5%, as it does in this cell. The size of that bias wasn't calculated.", "warnings": ["The film is perfectly ordered, and none of its elements is let gather at a face. Its contact angle is only formal."], "work_of_adhesion_J_per_m2": 0.87, "work_to_part_J_per_m2": 0.87, "work_to_part_before_sides_relax_J_per_m2": 1.05, "work_to_part_by_PET_MAD_J_per_m2": 0.62, "given_back_as_sides_relax_J_per_m2": {"film": 0.12, "ceramic": 0.06}, "contact_angle_degrees": 118, "metal_surface_energy_J_per_m2": 1.61, "ceramic_surface_energy_mean_of_both_faces_J_per_m2": 1.85, "first_layer_above_highest_ceramic_atom_angstrom": 2.27, "first_layer_to_nearest_ceramic_atom": {"Cu–O": {"least_angstrom": 2.01, "mean_angstrom": 3.06, "film_atoms": 11, "film_atoms_near_the_least": 2, "near_means_within_angstrom": 0.35}, "Cu–La": {"least_angstrom": 3.48, "mean_angstrom": 3.82, "film_atoms": 11, "film_atoms_near_the_least": 7, "near_means_within_angstrom": 0.35}, "Cu–Al": {"least_angstrom": 3.51, "mean_angstrom": 4.01, "film_atoms": 11, "film_atoms_near_the_least": 4, "near_means_within_angstrom": 0.35}, "Zn–O": {"least_angstrom": 2.0, "mean_angstrom": 2.83, "film_atoms": 11, "film_atoms_near_the_least": 4, "near_means_within_angstrom": 0.35}, "Zn–La": {"least_angstrom": 3.26, "mean_angstrom": 3.63, "film_atoms": 11, "film_atoms_near_the_least": 6, "near_means_within_angstrom": 0.35}, "Zn–Al": {"least_angstrom": 3.21, "mean_angstrom": 3.77, "film_atoms": 11, "film_atoms_near_the_least": 4, "near_means_within_angstrom": 0.35}}, "in_the_top_angstrom_of_a_cell_of_the_bare_face": "4 O and 2 La", "area_angstrom2": 121.5, "film_principal_strains": [-0.0381, -0.0389], "angle_as_laid_between_film_shortest_in_plane_bond_and_face_shortest_repeat_degrees": 25.2, "k_mesh": [3, 2, 1], "electron_barrier_with_HSE06_edges_eV": 1.62, "ceramic_HSE06_gap_on_its_mesh_eV": 5.29, "barrier_range_over_the_middle_atoms_eV": 0.27, "barrier_definition": "The bulk's HSE06 conduction edge, lined up on the electrostatic potential at the slab's middle atoms, less the slab's r²SCAN+rVV10 Fermi level. The range is the span of those atoms' line-ups. That span is between single sites of a thin, relaxed slab, and isn't the mean's error. In 173 test designs the innermost atoms alone moved the mean by at most about 0.25 eV.", "bulk_HSE06_and_r2SCAN_edges_seconds_on_16_CPUs": 36, "crystals": ["LaAlO₃ is indexed in R-3c, with a = 5.353 Å, c = 13.077 Å, as DFT relaxed it. It started from the Crystallography Open Database's entry 1521190, which PET-MAD relaxed first.", "CuZn is indexed in Pm-3m, with a = 2.906 Å, as DFT relaxed it. It started from the Crystallography Open Database's entry 9008814, which PET-MAD relaxed first."], "structure_relaxed_by_PET_MAD": {"cell_angstrom": [[-9.266, 0.0, 0.0], [0.011, -13.109, 0.0], [0.0, 0.0, 29.815]], "elements": ["O", "O", "O", "O", "O", "O", "La", "La", "La", "Al", "Al", "Al", "Al", "Al", "Al", "La", "La", "La", "O", "O", "O", "O", "O", "O", "O", "O", "O", "O", "O", "O", "O", "O", "O", "O", "O", "O", "La", "La", "La", "La", "La", "La", "Al", "Al", "Al", "Al", "Al", "Al", "O", "O", "O", "O", "O", "O", "O", "O", "O", "O", "O", "O", "O", "O", "O", "O", "O", "O", "La", "La", "La", "La", "La", "La", "Al", "Al", "Al", "Al", "Al", "Al", "O", "O", "O", "O", "O", "O", "O", "O", "O", "O", "O", "O", "O", "O", "O", "O", "O", "O", "La", "La", "La", "Al", "Al", "Al", "La", "La", "La", "Al", "Al", "Al", "O", "O", "O", "O", "O", "O", "O", "O", "O", "O", "O", "O", "Zn", "Zn", "Zn", "Zn", "Zn", "Zn", "Zn", "Zn", "Zn", "Zn", "Zn", "Cu", "Cu", "Cu", "Cu", "Cu", "Cu", "Cu", "Cu", "Cu", "Cu", "Cu", "Zn", "Zn", "Zn", "Zn", "Zn", "Zn", "Zn", "Zn", "Zn", "Zn", "Zn", "Cu", "Cu", "Cu", "Cu", "Cu", "Cu", "Cu", "Cu", "Cu", "Cu", "Cu", "Zn", "Zn", "Zn", "Zn", "Zn", "Zn", "Zn", "Zn", "Zn", "Zn", "Zn", "Cu", "Cu", "Cu", "Cu", "Cu", "Cu", "Cu", "Cu", "Cu", "Cu", "Cu", "Zn", "Zn", "Zn", "Zn", "Zn", "Zn", "Zn", "Zn", "Zn", "Zn", "Zn", "Cu", "Cu", "Cu", "Cu", "Cu", "Cu", "Cu", "Cu", "Cu", "Cu", "Cu"], "positions_angstrom": [[-8.274, -7.912, 5.5], [-5.181, -12.282, 5.5], [-2.1, -3.542, 5.5], [-0.94, -11.727, 5.5], [-7.125, -2.988, 5.5], [-4.033, -7.357, 5.5], [0.005, -9.826, 6.442], [-6.18, -1.087, 6.442], [-3.088, -5.456, 6.442], [-0.106, -12.923, 6.59], [-6.291, -4.184, 6.59], [-3.198, -8.553, 6.59], [-6.032, -11.097, 6.59], [-2.95, -2.358, 6.59], [-9.124, -6.727, 6.59], [-6.166, -7.653, 6.442], [-3.074, -12.022, 6.442], [-9.259, -3.283, 6.442], [-1.509, -7.679, 6.476], [-7.683, -12.048, 6.476], [-4.602, -3.309, 6.476], [-4.646, -9.794, 6.476], [-1.564, -1.055, 6.476], [-7.738, -5.425, 6.476], [-7.026, -9.774, 7.612], [-3.945, -1.035, 7.612], [-0.852, -5.405, 7.612], [-5.375, -5.561, 7.612], [-2.282, -9.931, 7.612], [-8.467, -1.192, 7.612], [-8.512, -7.495, 8.087], [-5.419, -11.865, 8.087], [-2.338, -3.126, 8.087], [-0.627, -12.09, 8.087], [-6.812, -3.35, 8.087], [-3.719, -7.72, 8.087], [-4.611, -9.821, 9.212], [-1.53, -1.082, 9.212], [-7.704, -5.452, 9.212], [-7.697, -12.007, 9.212], [-4.616, -3.268, 9.212], [-1.523, -7.638, 9.212], [-7.697, -8.734, 9.183], [-4.604, -13.104, 9.183], [-1.523, -4.365, 9.183], [-1.524, -10.909, 9.183], [-7.71, -2.17, 9.183], [-4.617, -6.54, 9.183], [-6.096, -7.725, 9.175], [-3.004, -12.094, 9.175], [-9.189, -3.355, 9.175], [-0.04, -9.735, 9.175], [-6.226, -0.996, 9.175], [-3.133, -5.365, 9.175], [-5.511, -5.448, 10.459], [-2.418, -9.818, 10.459], [-8.604, -1.079, 10.459], [-6.965, -9.94, 10.459], [-3.884, -1.201, 10.459], [-0.791, -5.57, 10.459], [-8.339, -7.633, 10.608], [-5.246, -12.002, 10.608], [-2.165, -3.263, 10.608], [-0.699, -11.88, 10.608], [-6.884, -3.141, 10.608], [-3.792, -7.511, 10.608], [-9.25, -9.814, 11.819], [-6.153, -1.072, 11.833], [-3.044, -5.437, 11.82], [-6.144, -7.628, 11.807], [-3.06, -12.008, 11.834], [-9.233, -3.251, 11.836], [-9.228, -13.096, 11.888], [-6.146, -4.358, 11.87], [-3.055, -8.728, 11.883], [-6.148, -10.901, 11.872], [-3.066, -2.162, 11.887], [-9.24, -6.533, 11.882], [-1.451, -7.718, 11.904], [-7.617, -12.094, 11.902], [-4.545, -3.344, 11.902], [-4.668, -9.725, 11.904], [-1.579, -0.988, 11.912], [-7.747, -5.356, 11.905], [-7.061, -9.751, 12.985], [-3.975, -0.999, 13.01], [-0.846, -5.348, 13.002], [-5.328, -5.577, 12.984], [-2.274, -9.977, 13.001], [-8.425, -1.217, 13.013], [-0.611, -12.072, 13.469], [-6.804, -3.336, 13.491], [-3.687, -7.721, 13.469], [-8.508, -7.472, 13.466], [-5.394, -11.855, 13.494], [-2.318, -3.12, 13.469], [-4.59, -9.778, 14.63], [-1.51, -1.055, 14.651], [-7.693, -5.427, 14.621], [-7.612, -8.815, 14.407], [-4.511, -0.127, 14.495], [-1.425, -4.467, 14.456], [-7.65, -11.946, 14.602], [-4.592, -3.317, 14.598], [-1.491, -7.63, 14.672], [-1.593, -10.788, 14.452], [-7.782, -2.017, 14.496], [-4.675, -6.441, 14.407], [-6.102, -7.675, 14.448], [-3.001, -12.071, 14.57], [-9.201, -3.272, 14.572], [-9.269, -9.746, 14.507], [-6.173, -1.021, 14.604], [-3.074, -5.406, 14.509], [-5.503, -5.336, 15.574], [-2.43, -9.635, 15.59], [-8.623, -0.794, 15.592], [-6.812, -9.937, 15.575], [-3.69, -1.37, 15.585], [-0.607, -5.638, 15.59], [-9.473, -21.411, 17.967], [-11.181, -11.806, 17.914], [-8.689, -13.117, 17.47], [-10.343, -16.548, 17.916], [-12.041, -20.064, 17.968], [-13.738, -23.697, 18.004], [-12.832, -15.249, 17.467], [-14.565, -18.914, 17.486], [-6.947, -22.561, 17.489], [-15.394, -14.179, 17.647], [-7.78, -17.78, 18.004], [-7.335, -20.204, 18.081], [-8.971, -23.872, 18.094], [-6.603, -11.863, 18.109], [-8.164, -15.435, 18.178], [-9.859, -18.993, 17.592], [-11.656, -22.484, 17.589], [-10.768, -14.176, 18.214], [-12.54, -17.605, 18.087], [-14.174, -21.275, 18.064], [-13.348, -12.931, 18.179], [-14.923, -16.503, 18.1], [-8.671, -19.534, 20.064], [-10.373, -23.106, 20.004], [-7.799, -24.336, 20.214], [-9.483, -14.782, 20.206], [-11.132, -18.363, 19.999], [-12.833, -21.935, 20.051], [-12.035, -13.58, 20.215], [-13.708, -17.136, 20.21], [-15.381, -20.74, 20.186], [-14.593, -12.396, 20.233], [-6.919, -15.974, 20.232], [-8.214, -21.953, 20.075], [-9.913, -12.4, 20.113], [-7.416, -13.607, 19.882], [-9.054, -17.15, 20.135], [-10.752, -20.735, 20.177], [-12.451, -24.32, 20.142], [-11.606, -15.963, 20.118], [-13.288, -19.519, 20.083], [-15.001, -23.107, 20.061], [-14.094, -14.763, 19.866], [-6.498, -18.375, 20.049], [-9.483, -21.322, 22.26], [-11.176, -11.788, 22.26], [-8.648, -12.98, 22.26], [-10.33, -16.555, 22.26], [-12.011, -20.13, 22.26], [-13.693, -23.705, 22.26], [-12.858, -15.363, 22.26], [-14.54, -18.938, 22.26], [-6.955, -22.514, 22.26], [-15.386, -14.172, 22.26], [-7.801, -17.747, 22.26], [-7.378, -20.13, 22.26], [-9.06, -23.705, 22.26], [-6.543, -11.788, 22.26], [-8.225, -15.364, 22.26], [-9.906, -18.938, 22.26], [-11.588, -22.514, 22.26], [-10.753, -14.172, 22.26], [-12.435, -17.747, 22.26], [-14.116, -21.322, 22.26], [-13.281, -12.98, 22.26], [-14.963, -16.555, 22.26], [-8.642, -19.534, 24.315], [-10.324, -23.109, 24.315], [-7.796, -24.301, 24.315], [-9.489, -14.768, 24.315], [-11.17, -18.343, 24.315], [-12.852, -21.918, 24.315], [-12.017, -13.576, 24.315], [-13.699, -17.151, 24.315], [-15.38, -20.726, 24.315], [-14.545, -12.384, 24.315], [-6.96, -15.959, 24.315], [-8.219, -21.918, 24.315], [-9.912, -12.384, 24.315], [-7.384, -13.576, 24.315], [-9.065, -17.151, 24.315], [-10.747, -20.726, 24.315], [-12.429, -24.301, 24.315], [-11.594, -15.959, 24.315], [-13.275, -19.534, 24.315], [-14.957, -23.109, 24.315], [-14.122, -14.768, 24.315], [-6.537, -18.343, 24.315]]}, "structure_relaxed_by_DFT": {"cell_angstrom": [[-9.266, 0.0, 0.0], [0.011, -13.109, 0.0], [0.0, 0.0, 29.815]], "elements": ["O", "O", "O", "O", "O", "O", "La", "La", "La", "Al", "Al", "Al", "Al", "Al", "Al", "La", "La", "La", "O", "O", "O", "O", "O", "O", "O", "O", "O", "O", "O", "O", "O", "O", "O", "O", "O", "O", "La", "La", "La", "La", "La", "La", "Al", "Al", "Al", "Al", "Al", "Al", "O", "O", "O", "O", "O", "O", "O", "O", "O", "O", "O", "O", "O", "O", "O", "O", "O", "O", "La", "La", "La", "La", "La", "La", "Al", "Al", "Al", "Al", "Al", "Al", "O", "O", "O", "O", "O", "O", "O", "O", "O", "O", "O", "O", "O", "O", "O", "O", "O", "O", "La", "La", "La", "Al", "Al", "Al", "La", "La", "La", "Al", "Al", "Al", "O", "O", "O", "O", "O", "O", "O", "O", "O", "O", "O", "O", "Zn", "Zn", "Zn", "Zn", "Zn", "Zn", "Zn", "Zn", "Zn", "Zn", "Zn", "Cu", "Cu", "Cu", "Cu", "Cu", "Cu", "Cu", "Cu", "Cu", "Cu", "Cu", "Zn", "Zn", "Zn", "Zn", "Zn", "Zn", "Zn", "Zn", "Zn", "Zn", "Zn", "Cu", "Cu", "Cu", "Cu", "Cu", "Cu", "Cu", "Cu", "Cu", "Cu", "Cu", "Zn", "Zn", "Zn", "Zn", "Zn", "Zn", "Zn", "Zn", "Zn", "Zn", "Zn", "Cu", "Cu", "Cu", "Cu", "Cu", "Cu", "Cu", "Cu", "Cu", "Cu", "Cu", "Zn", "Zn", "Zn", "Zn", "Zn", "Zn", "Zn", "Zn", "Zn", "Zn", "Zn", "Cu", "Cu", "Cu", "Cu", "Cu", "Cu", "Cu", "Cu", "Cu", "Cu", "Cu"], "positions_angstrom": [[-8.274, -7.912, 5.5], [-5.181, -12.282, 5.5], [-2.1, -3.542, 5.5], [-0.94, -11.727, 5.5], [-7.125, -2.988, 5.5], [-4.033, -7.357, 5.5], [0.005, -9.826, 6.442], [-6.18, -1.087, 6.442], [-3.088, -5.456, 6.442], [-0.106, -12.923, 6.59], [-6.291, -4.184, 6.59], [-3.198, -8.553, 6.59], [-6.032, -11.097, 6.59], [-2.95, -2.358, 6.59], [-9.124, -6.727, 6.59], [-6.166, -7.653, 6.442], [-3.074, -12.022, 6.442], [-9.259, -3.283, 6.442], [-1.509, -7.679, 6.476], [-7.683, -12.048, 6.476], [-4.602, -3.309, 6.476], [-4.646, -9.794, 6.476], [-1.564, -1.055, 6.476], [-7.738, -5.425, 6.476], [-7.026, -9.774, 7.612], [-3.945, -1.035, 7.612], [-0.852, -5.405, 7.612], [-5.375, -5.561, 7.612], [-2.282, -9.931, 7.612], [-8.467, -1.192, 7.612], [-8.512, -7.495, 8.087], [-5.419, -11.865, 8.087], [-2.338, -3.126, 8.087], [-0.627, -12.09, 8.087], [-6.812, -3.35, 8.087], [-3.719, -7.72, 8.087], [-4.611, -9.821, 9.212], [-1.53, -1.082, 9.212], [-7.704, -5.452, 9.212], [-7.697, -12.007, 9.212], [-4.616, -3.268, 9.212], [-1.523, -7.638, 9.212], [-7.697, -8.734, 9.183], [-4.604, -13.104, 9.183], [-1.523, -4.365, 9.183], [-1.524, -10.909, 9.183], [-7.71, -2.17, 9.183], [-4.617, -6.54, 9.183], [-6.096, -7.725, 9.175], [-3.004, -12.094, 9.175], [-9.189, -3.355, 9.175], [-0.04, -9.735, 9.175], [-6.226, -0.996, 9.175], [-3.133, -5.365, 9.175], [-5.511, -5.448, 10.459], [-2.418, -9.818, 10.459], [-8.604, -1.079, 10.459], [-6.965, -9.94, 10.459], [-3.884, -1.201, 10.459], [-0.791, -5.57, 10.459], [-8.339, -7.633, 10.608], [-5.246, -12.002, 10.608], [-2.165, -3.263, 10.608], [-0.699, -11.88, 10.608], [-6.884, -3.141, 10.608], [-3.792, -7.511, 10.608], [-9.245, -9.816, 11.839], [-6.154, -1.076, 11.85], [-3.051, -5.441, 11.84], [-6.146, -7.63, 11.834], [-3.056, -12.011, 11.857], [-9.237, -3.255, 11.858], [-9.23, -13.096, 11.893], [-6.15, -4.357, 11.88], [-3.055, -8.728, 11.887], [-6.145, -10.904, 11.878], [-3.063, -2.163, 11.893], [-9.236, -6.53, 11.888], [-1.448, -7.719, 11.893], [-7.618, -12.092, 11.888], [-4.545, -3.344, 11.89], [-4.666, -9.724, 11.888], [-1.58, -0.986, 11.892], [-7.752, -5.354, 11.886], [-7.055, -9.738, 12.976], [-3.97, -0.991, 12.998], [-0.853, -5.347, 12.999], [-5.324, -5.585, 12.976], [-2.262, -9.975, 13.0], [-8.42, -1.222, 13.0], [-0.614, -12.076, 13.463], [-6.809, -3.342, 13.483], [-3.692, -7.721, 13.46], [-8.502, -7.47, 13.466], [-5.393, -11.856, 13.478], [-2.318, -3.117, 13.464], [-4.582, -9.799, 14.639], [-1.511, -1.062, 14.688], [-7.697, -5.429, 14.663], [-7.601, -8.821, 14.414], [-4.511, -0.13, 14.481], [-1.431, -4.47, 14.458], [-7.658, -11.953, 14.618], [-4.595, -3.311, 14.616], [-1.494, -7.631, 14.654], [-1.587, -10.785, 14.457], [-7.783, -2.018, 14.483], [-4.681, -6.438, 14.413], [-6.1, -7.674, 14.447], [-3.007, -12.062, 14.544], [-9.208, -3.272, 14.551], [-9.258, -9.754, 14.491], [-6.172, -1.025, 14.557], [-3.078, -5.407, 14.491], [-5.511, -5.324, 15.567], [-2.419, -9.626, 15.588], [-8.613, -0.8, 15.582], [-6.791, -9.951, 15.566], [-3.697, -1.359, 15.579], [-0.62, -5.643, 15.589], [-9.456, -21.396, 17.926], [-11.16, -11.817, 17.844], [-8.683, -13.095, 17.497], [-10.362, -16.551, 17.845], [-12.06, -20.082, 17.925], [-13.715, -23.686, 17.966], [-12.846, -15.269, 17.497], [-14.573, -18.917, 17.498], [-6.937, -22.552, 17.495], [-15.396, -14.181, 17.595], [-7.804, -17.781, 17.971], [-7.337, -20.198, 18.03], [-8.964, -23.848, 18.029], [-6.569, -11.855, 18.067], [-8.186, -15.442, 18.109], [-9.888, -18.99, 17.582], [-11.627, -22.487, 17.58], [-10.765, -14.184, 18.167], [-12.549, -17.625, 18.03], [-14.187, -21.265, 18.064], [-13.337, -12.918, 18.108], [-14.955, -16.508, 18.067], [-8.678, -19.522, 19.988], [-10.379, -23.102, 19.915], [-7.803, -24.339, 20.146], [-9.479, -14.774, 20.142], [-11.135, -18.367, 19.916], [-12.831, -21.946, 19.998], [-12.042, -13.584, 20.144], [-13.707, -17.127, 20.147], [-15.397, -20.73, 20.15], [-14.589, -12.386, 20.175], [-6.933, -15.97, 20.175], [-8.212, -21.952, 20.018], [-9.911, -12.396, 20.038], [-7.407, -13.607, 19.791], [-9.073, -17.136, 20.079], [-10.754, -20.733, 20.111], [-12.439, -24.332, 20.071], [-11.61, -15.963, 20.038], [-13.305, -19.518, 20.015], [-15.026, -23.091, 19.957], [-14.115, -14.75, 19.79], [-6.485, -18.371, 19.956], [-9.489, -21.325, 22.189], [-11.182, -11.791, 22.189], [-8.653, -12.983, 22.189], [-10.335, -16.558, 22.189], [-12.017, -20.133, 22.189], [-13.699, -23.708, 22.189], [-12.863, -15.366, 22.189], [-14.545, -18.942, 22.189], [-6.96, -22.517, 22.189], [-15.392, -14.175, 22.189], [-7.807, -17.75, 22.189], [-7.384, -20.133, 22.189], [-9.065, -23.708, 22.189], [-6.548, -11.791, 22.189], [-8.23, -15.366, 22.189], [-9.912, -18.942, 22.189], [-11.594, -22.517, 22.189], [-10.758, -14.175, 22.189], [-12.44, -17.75, 22.189], [-14.122, -21.325, 22.189], [-13.286, -12.983, 22.189], [-14.968, -16.558, 22.189], [-8.648, -19.537, 24.244], [-10.33, -23.112, 24.244], [-7.801, -24.304, 24.244], [-9.494, -14.771, 24.244], [-11.176, -18.346, 24.244], [-12.858, -21.921, 24.244], [-12.022, -13.579, 24.244], [-13.704, -17.154, 24.244], [-15.386, -20.729, 24.244], [-14.551, -12.387, 24.244], [-6.966, -15.962, 24.244], [-8.224, -21.921, 24.244], [-9.917, -12.387, 24.244], [-7.389, -13.579, 24.244], [-9.071, -17.154, 24.244], [-10.753, -20.729, 24.244], [-12.434, -24.304, 24.244], [-11.599, -15.962, 24.244], [-13.281, -19.537, 24.244], [-14.963, -23.112, 24.244], [-14.127, -14.771, 24.244], [-6.543, -18.346, 24.244]]}, "run_times": ["search of a film's placings with PET-MAD (208 atoms): 314 s on 16 vCPUs (AMD EPYC).", "r²SCAN+rVV10 relaxation of a slab, 5 runs (88 to 208 atoms): 73 to 904 s each on 16 vCPUs (AMD EPYC).", "r²SCAN+rVV10 levels of a slab (208 atoms): 272 s on 16 vCPUs (AMD EPYC)."]}